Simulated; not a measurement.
{"formula": "VNiIr6", "space_group": "Fmmm", "property": "magnetic ground state among collinear orders", "method": {"name": "r²SCAN", "program": "dft", "known_error": "On metals of V to Ni other than oxides and halides in our tests, it told rightly whether a magnet has a net moment or is an antiferromagnet in 82 of 96, made strong magnets' net moments 14% too large on average, and gave moments to 13 of 22 that have no magnetic order. Its competing phases and elements may have used any of our builds. Put on one zero, their energies agreed within 0.13 meV per atom in nine of ten, but about one magnetic run in fifty ended in another state."}, "notes": ["The values leave out spin–orbit coupling."], "values": {"magnetic_order": "none", "kind_of_order_is_decided_in_this_method": true, "net_moment_μB_per_formula_unit": 0.0}, "structure": {"cell": {"a": 5.403, "b": 7.502, "c": 10.756}, "sites": [["V", "4a", 0, 0, 0], ["Ni", "4b", 0, 0, 0.5], ["Ir", "8i", 0, 0, 0.2528], ["Ir", "16j", 0.25, 0.25, 0.122]], "relaxed_in": "r²SCAN", "starting_structure": "a calculated one from the Alexandria database"}, "ground_state": {"method": "r²SCAN", "program": "dft", "energy_above_hull_meV_per_atom": 90}, "notes_on_the_results": {"notes": ["No lower state came from starting with parallel or opposed spins."]}}